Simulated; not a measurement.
{"title": "First ligand exchange, on AlN(10-10), with one NH₂ on each top Al and one H on each top N: SiH(NMe₂)₃ binds at N–H and loses NMe₂ as HNMe₂", "sort": "first ligand exchange", "process": "Steps of this sort occur in a precursor's half-cycle of atomic layer deposition. These molecules and this surface are one of many combinations that were calculated for comparison, and need not be a working process.", "equation": "N–H* + SiH(NMe₂)₃ → N–SiH(NMe₂)₂* + HNMe₂", "notation": "A star marks what is bound to the surface. NMe₂ is dimethylamido.", "surface": "AlN(10-10), with one NH₂ on each top Al and one H on each top N", "molecules": ["SiH(NMe₂)₃, tris(dimethylamino)silane (3DMAS)", "HNMe₂, dimethylamine"], "series": [{"series": "on several surfaces: SiH(NMe₂)₃ binds at X–H and loses NMe₂ as HNMe₂", "what_changes": "the surface", "here": "AlN(10-10), with one NH₂ on each top Al and one H on each top N"}, {"series": "on AlN(10-10), with one NH₂ on each top Al and one H on each top N: a precursor of Si binds at N–H and loses NMe₂ as HNMe₂", "what_changes": "the rest of the precursor", "here": "SiH(NMe₂)₃"}], "method": {"slab": "The slab was cut from the bulk crystal, with 4 bilayers and the same ending on its back. That and the lowest 2 bilayers are held. The best arrangements from annealing with the learned potential PET-MAD-S were at most 0.01 eV lower in DFT. The cell has r²SCAN+rVV10's own lattice constants. For this record DFT relaxed all but the 72 held atoms of the slab's 144 (Al₄₈N₆₀H₃₆), in a periodic cell of 10.56 by 9.95 Å at 118° (0.93 nm²) that is 32.5 Å high.", "dft": "Plane-wave PAW DFT in our DFT code, with a cutoff of 510 eV (around which the plane waves fade out), the Γ point alone, Gaussian smearing of 0.01 eV and a dipole correction. Each gas is one molecule in a box, at the same cutoff. Structures were converged on r²SCAN+rVV10's own forces, to 0.03 eV/Å unless a doubt says otherwise, by our optimiser, in which a learned potential only chooses the next point. Each energy is then a single point with a search for lower electronic states, magnetic ones included. The values in HSE06-D3(BJ), rev-vdW-DF2, RPBE and ωB97M-V are such single points on r²SCAN+rVV10's structures, and not those methods' own minima or saddles. RPBE has no dispersion term, so can put a state that dispersion binds, as it does a large adsorbed molecule, far too high.", "search": "Paths were searched with the potential PET-MAD (PET-MAD-S 1.6, learned from r²SCAN without spin), with D3(BJ) added. From 18 choices of reacting atoms it relaxed 224 poses with the bonds half made, tried to climb from 32 of them to saddles, and drove the bonds from 20 other starts, and found 25 paths, repeats included. The choices were of these sorts: at an NH₂ bonded to one Al, with that group's own hydrogen; at an NH bonded to three Al, with that group's own hydrogen; at an NH₂ bonded to one Al, with the proton of a neighbour, an NH₂ bonded to one Al; at an NH bonded to three Al, with the proton of a neighbour, an NH₂ bonded to one Al; at an NH₂ bonded to one Al, with the proton of a neighbour, an NH bonded to three Al; at an NH bonded to three Al, with the proton of a neighbour, an NH bonded to three Al. A second learned potential made 181 further searches for saddles and relaxed 200 poses of the adsorbed gas. 5 of the lowest paths were then tried in DFT. Each saddle has a negative curvature in DFT, and was followed down on both sides. A lower path, or another reaction altogether, may exist. Any barrier between the gas and the path's start wasn't searched for in DFT.", "zero_point_terms": "They are harmonic, from the vibrations of 15 atoms at and around the reacting bonds, with all the others held. Each is for r²SCAN+rVV10's own states, and needn't suit a method whose value is between others. None is given for a value whose free molecule isn't wholly among those atoms.", "warnings": "The optimiser's points go through the program's interface for dynamics, which can warn of a trajectory's energy whenever the search jumps to an unrelated structure. A real change of electronic state at a given structure shows against its single point, and is then listed as a doubt."}, "known_errors": ["This sort of step missed our check against measurements. Against 4 measured apparent activation energies, of silanes with silica's OH and of water with Al–CH₃, with zero-point terms added, r²SCAN+rVV10 was off by 0.27 eV on average (31% of their mean size), and too low in 2. On the same structures the error was 0.26 eV (30%) in HSE06-D3(BJ), 0.28 eV (33%) in rev-vdW-DF2, 0.48 eV (56%) in RPBE. Of 5 differences over 0.3 eV between those cases, r²SCAN+rVV10 had the right sign in 3, and was off by 0.45 eV (55%) on average. One reference was measured in supercritical CO₂, and one is our slope through two measured rates. No barrier of a metal precursor, or on a nitride, was checked. As a rough test of energies, one molecule's ligand exchanges in r²SCAN+rVV10 released this share of a whole cycle's measured heat, which includes the film's condensation: 72% for Al₂O₃.", "In 97 random steps of this kind, searched with one potential, a second search with twice the tries found a path more than 0.1 eV lower, or one with no barrier, in 16, where barriers averaged 0.9 eV. Three slower ones hadn't ended, and neither search can find a mechanism that wasn't among its routes.", "On our structures, mostly of non-metals, VASP's single points repeated 133 of r²SCAN+rVV10's barriers to 0.008 eV on average (1% of their mean size), and 159 reaction energies to 0.012 eV (1%). A finer k-mesh moved such values by under 0.01 eV on average (under 1%), and by 0.17 eV at most.", "Energies are electronic ones, extrapolated to no smearing, with no zero-point, thermal or entropy terms and no spin–orbit coupling. They hold for this slab and coverage, and the slab's size wasn't varied for this case."], "doubts": ["Some of these results are doubtful; see the notes after them."], "reacting_bonds": {"site_and_mechanism": "at an NH₂ bonded to one Al, with the proton of a neighbour, an NH₂ bonded to one Al", "bonds_to_form": ["H111–N148", "Si145–N103"], "bonds_to_break": ["N109–H111"], "bonds_free_to_break_or_stay": ["Si145–N148"]}, "outcome": "Two saddles were found on the path.", "values": [{"quantity": "barrier", "definition": "The energy of saddle 1 less that of the adsorbed complex. It's the path's largest rise from a minimum to a later saddle. The path itself starts 0.26 eV above the latter, and no barrier between those two was calculated.", "eV": {"r²SCAN+rVV10": 1.31, "HSE06-D3(BJ)": 1.29, "rev-vdW-DF2": 1.32, "RPBE": 2.07, "ωB97M-V": 1.52}, "agreement": "The slab's 4 methods with dispersion span 0.23 eV, or 18% of r²SCAN+rVV10's value.", "zero_point_term_to_add_eV": {"r²SCAN+rVV10": -0.09}}, {"quantity": "saddle's energy from the gas", "definition": "The energy of saddle 1 less that of the reactants apart. It's negative where the saddle lies below the gas's level.", "eV": {"r²SCAN+rVV10": 0.59, "HSE06-D3(BJ)": 0.55, "rev-vdW-DF2": 0.73, "RPBE": 2.6, "ωB97M-V": 0.74}, "agreement": "The slab's 4 methods with dispersion agree on the sign, and span 0.19 eV, or 32% of r²SCAN+rVV10's value. RPBE, without dispersion, has the same sign as r²SCAN+rVV10."}, {"quantity": "reverse barrier", "definition": "The energy of saddle 1 less that of the path's end. It's the largest such rise on the way back from the path's end.", "eV": {"r²SCAN+rVV10": 1.35, "HSE06-D3(BJ)": 1.44, "rev-vdW-DF2": 1.35, "RPBE": 2.0, "ωB97M-V": 1.57}, "agreement": "The slab's 4 methods with dispersion span 0.22 eV, or 16% of r²SCAN+rVV10's value.", "zero_point_term_to_add_eV": {"r²SCAN+rVV10": -0.13}}, {"quantity": "largest rise", "definition": "Each method's own largest rise from one state to a later one, between the reactants and the products, among the states that it calculated. In r²SCAN+rVV10 it's from the adsorbed complex to saddle 1.", "eV": {"r²SCAN+rVV10": 1.31, "HSE06-D3(BJ)": 1.29, "rev-vdW-DF2": 1.32, "RPBE": 2.6, "ωB97M-V": 1.52}, "agreement": "The slab's 4 methods with dispersion span 0.23 eV, or 18% of r²SCAN+rVV10's value.", "zero_point_term_to_add_eV": {"r²SCAN+rVV10": -0.09}}, {"quantity": "adsorption energy", "definition": "The energy of the adsorbed complex less that of the reactants apart. It's negative where the gas binds, before it reacts. Only places near the reacting sites were searched.", "eV": {"r²SCAN+rVV10": -0.73, "HSE06-D3(BJ)": -0.74, "rev-vdW-DF2": -0.59, "RPBE": 0.53, "ωB97M-V": -0.78}, "agreement": "The slab's 4 methods with dispersion agree on the sign, and span 0.19 eV, or 26% of r²SCAN+rVV10's value. RPBE, without dispersion, has the opposite sign to r²SCAN+rVV10."}, {"quantity": "reaction energy", "definition": "The energy of the products apart less that of the reactants apart. It's negative where the step releases energy. The surface after was relaxed from this path's end, and may not be in its lowest form.", "eV": {"r²SCAN+rVV10": -0.34, "HSE06-D3(BJ)": -0.47, "rev-vdW-DF2": -0.23, "RPBE": 0.45, "ωB97M-V": -0.38}, "agreement": "The slab's 4 methods with dispersion agree on the sign, and span 0.24 eV, or 71% of r²SCAN+rVV10's value. RPBE, without dispersion, has the opposite sign to r²SCAN+rVV10."}, {"quantity": "reaction energy to the lowest product found", "definition": "The same equation's energy, to the lowest product of a separate search over sites and conformers, which a learned potential proposed and DFT relaxed. No path to that product was calculated. This case's series take this value. Its route or site, before it relaxed: at an NH₂ bonded to one Al, with that group's own hydrogen. In it N103 is bonded to H104, Si145 and Al87; Si145 is bonded to H146, N103, N157 and N166.", "eV": {"r²SCAN+rVV10": -0.48, "HSE06-D3(BJ)": -0.6, "rev-vdW-DF2": -0.37, "RPBE": 0.28, "ωB97M-V": -0.54}, "agreement": "The slab's 4 methods with dispersion agree on the sign, and span 0.23 eV, or 48% of r²SCAN+rVV10's value. RPBE, without dispersion, has the opposite sign to r²SCAN+rVV10."}, {"quantity": "reaction energy before anything leaves", "definition": "The energy of the path's end less that of the reactants apart.", "eV": {"r²SCAN+rVV10": -0.76, "HSE06-D3(BJ)": -0.89, "rev-vdW-DF2": -0.62, "RPBE": 0.6, "ωB97M-V": -0.84}, "agreement": "The slab's 4 methods with dispersion agree on the sign, and span 0.27 eV, or 36% of r²SCAN+rVV10's value. RPBE, without dispersion, has the opposite sign to r²SCAN+rVV10."}, {"quantity": "desorption energy of what leaves", "definition": "The energy of the products apart less that of the path's end. It includes the surface's relaxation afterwards, and no barrier to it was searched for.", "eV": {"r²SCAN+rVV10": 0.43, "HSE06-D3(BJ)": 0.42, "rev-vdW-DF2": 0.39, "RPBE": -0.15, "ωB97M-V": 0.45}, "agreement": "The slab's 4 methods with dispersion agree on the sign, and span 0.06 eV, or 14% of r²SCAN+rVV10's value. RPBE, without dispersion, has the opposite sign to r²SCAN+rVV10."}], "rate_constants": {"about": "log₁₀ of rates in s⁻¹ over one saddle at one site, by harmonic transition-state theory. Each takes its method's energies, and r²SCAN+rVV10's quantum vibrations of the atoms that the zero-point terms cover, with those under 50 cm⁻¹ raised to that. The spread is that of the methods with dispersion. It isn't the whole error, since tunnelling, other paths, anharmonic motion and the other atoms' entropy are left out. None is given where a barrier is too low for the theory, or from a molecule that the method binds by under 3kT. They haven't been checked against measurements, and aren't rates of growth or etching.", "tables": [{"of": "From the adsorbed complex over saddle 1. The molecule can desorb instead, so this doesn't rank gases by how readily they react.", "rates": [{"celsius": 100, "log10_per_second": {"r²SCAN+rVV10": -4.2, "HSE06-D3(BJ)": -3.9, "rev-vdW-DF2": -4.3, "RPBE": null, "ωB97M-V": -6.9}, "spread_in_decades": 3.0}, {"celsius": 200, "log10_per_second": {"r²SCAN+rVV10": -0.7, "HSE06-D3(BJ)": -0.5, "rev-vdW-DF2": -0.8, "RPBE": null, "ωB97M-V": -2.9}, "spread_in_decades": 2.4}, {"celsius": 300, "log10_per_second": {"r²SCAN+rVV10": 1.5, "HSE06-D3(BJ)": 1.7, "rev-vdW-DF2": 1.4, "RPBE": null, "ωB97M-V": -0.3}, "spread_in_decades": 2.0}, {"celsius": 400, "log10_per_second": {"r²SCAN+rVV10": 3.1, "HSE06-D3(BJ)": 3.2, "rev-vdW-DF2": 3.0, "RPBE": null, "ωB97M-V": 1.6}, "spread_in_decades": 1.6}]}, {"of": "Backwards from the path's end over saddle 1. The molecule can desorb instead, so this doesn't rank gases by how readily they react.", "rates": [{"celsius": 100, "log10_per_second": {"r²SCAN+rVV10": -4.0, "HSE06-D3(BJ)": -5.2, "rev-vdW-DF2": -4.0, "RPBE": null, "ωB97M-V": -7.0}, "spread_in_decades": 3.0}, {"celsius": 200, "log10_per_second": {"r²SCAN+rVV10": -0.5, "HSE06-D3(BJ)": -1.4, "rev-vdW-DF2": -0.5, "RPBE": null, "ωB97M-V": -2.8}, "spread_in_decades": 2.3}, {"celsius": 300, "log10_per_second": {"r²SCAN+rVV10": 1.8, "HSE06-D3(BJ)": 1.0, "rev-vdW-DF2": 1.8, "RPBE": null, "ωB97M-V": -0.1}, "spread_in_decades": 1.9}, {"celsius": 400, "log10_per_second": {"r²SCAN+rVV10": 3.4, "HSE06-D3(BJ)": 2.8, "rev-vdW-DF2": 3.4, "RPBE": null, "ωB97M-V": 1.8}, "spread_in_decades": 1.6}]}]}, "notes": ["DFT's first path began with a bond already parted or formed, and the way there raised its top to +0.59 eV from the reactants apart in r²SCAN+rVV10. It then tried the proposed paths that start whole and whose saddles lay below that. That gave a path whose saddles and end reach +0.68 eV, and whose last energy, with any further reactions, is -0.35 eV. It was less sound or not clearly better, so this record gives the first. The first's last energy is -0.34 eV."], "states": {"about": "All of these are r²SCAN+rVV10's, unless a key names another method. An atom's number is its place in the cell, and a bonded neighbour is any atom within about 1.3 times the sum of the covalent radii, which at a saddle can be a mere contact. Energies count from the surface before the step, with any arriving gas far away. An imaginary wavenumber is from DFT's curvature along a direction that the optimiser's model gave, so its size is a lower limit. Stiff vibrations are the harmonic ones above 1300 cm⁻¹, of the atoms around the reacting bonds alone. A slab's gap and edges are those of the whole thin slab at its k-points, surface states and underside included, so they aren't the material's own. Where a molecule has no bound empty level, its LUMO is a state of its box. The dipole is the whole cell's, and is positive where its positive end is on top.", "in_order": [{"state": "the surface before the step", "is": "a minimum", "lengths_Å": {"N109–H111": 1.01}, "stiff_vibrations_per_cm": [1571, 1588, 3470, 3480, 3580, 3583], "bonded_neighbours_Å": {"N103": "H105 1.01, H104 1.02, Al87 1.83", "N109": "H111 1.01, H110 1.01, Al89 1.83", "H111": "N109 1.01"}, "bader_charges_e": {"N103": -1.55, "N109": -1.55, "H111": 0.35}, "gap_eV": {"r²SCAN+rVV10": 4.15, "HSE06-D3(BJ)": 4.92}, "band_edges_from_the_vacuum_eV": {"r²SCAN+rVV10": {"highest_filled": -5.27, "lowest_empty": -1.12}, "HSE06-D3(BJ)": {"highest_filled": -5.93, "lowest_empty": -1.01}}, "dipole_e_Å": 0.0}, {"state": "the arriving gas", "is": "a molecule of SiC₆H₁₉N₃", "lengths_Å": {"Si145–N148": 1.71}, "stiff_vibrations_per_cm": [2167], "bonded_neighbours_Å": {"Si145": "H146 1.49, N148 1.71, N166 1.72, N157 1.72", "N148": "C149 1.45, C147 1.45, Si145 1.71"}, "bader_charges_e": {"Si145": 3.12, "N148": -1.54}, "homo_lumo_gap_eV": {"r²SCAN+rVV10": 4.7, "HSE06-D3(BJ)": 5.08}}, {"state": "the adsorbed complex", "is": "a minimum off the path, the lowest that was found with the gas whole, which may lie at another site", "energy_eV": -0.73, "lengths_Å": {"Si145–N148": 1.72, "N166–H110": 2.29, "Si145–H110": 2.9}, "stiff_vibrations_per_cm": [1566, 1592, 2173, 3464, 3488, 3545, 3583], "bonded_neighbours_Å": {"H110": "N109 1.01", "Si145": "H146 1.49, N157 1.72, N148 1.72, N166 1.72", "N148": "C149 1.45, C147 1.45, Si145 1.72", "N166": "C167 1.45, C165 1.45, Si145 1.72"}, "bader_charges_e": {"H110": 0.38, "Si145": 3.11, "N148": -1.54, "N166": -1.54, "sum over the atoms from the gas": -0.01}, "gap_eV": {"r²SCAN+rVV10": 3.78, "HSE06-D3(BJ)": 4.54}, "dipole_e_Å": 0.03}, {"state": "the path's start", "is": "a minimum", "energy_eV": -0.46, "lengths_Å": {"H111–N148": 3.54, "Si145–N103": 3.58, "N109–H111": 1.01, "Si145–N148": 1.72}}, {"state": "saddle 1", "is": "a saddle", "energy_eV": 0.59, "lengths_Å": {"H111–N148": 2.49, "Si145–N103": 1.87, "N109–H111": 1.02, "Si145–N148": 1.78}, "angles_deg": {"N109–H111–N148": 126, "Si145–N148–H111": 92, "N148–Si145–N103": 121}, "imaginary_wavenumber_per_cm": 818, "stiff_vibrations_per_cm": [1502, 1624, 1654, 1658, 3445, 3454, 3535], "bonded_neighbours_Å": {"N103": "H105 1.02, Al87 1.86, Si145 1.87", "N109": "H110 1.01, H111 1.02, H104 1.24, Al89 1.89", "H111": "N109 1.02", "Si145": "H146 1.59, N166 1.77, N148 1.78, N157 1.86, N103 1.87", "N148": "C147 1.44, C149 1.45, Si145 1.78"}, "bader_charges_e": {"N103": -1.81, "N109": -1.44, "H111": 0.41, "Si145": 3.14, "N148": -1.48}, "gap_eV": {"r²SCAN+rVV10": 2.55, "HSE06-D3(BJ)": 3.23}, "dipole_e_Å": -0.54, "other_bonds_since_the_reactants": "H104–N109 formed, and N103–H104 parted"}, {"state": "intermediate 1", "is": "a minimum", "energy_eV": 0.39, "lengths_Å": {"H111–N148": 1.8, "Si145–N103": 1.77, "N109–H111": 1.07, "Si145–N148": 1.82}, "other_bonds_since_the_reactants": "H104–N109 formed, and N103–H104 parted"}, {"state": "saddle 2", "is": "a saddle", "energy_eV": 0.43, "lengths_Å": {"H111–N148": 1.45, "Si145–N103": 1.77, "N109–H111": 1.2, "Si145–N148": 1.87}, "angles_deg": {"N109–H111–N148": 173, "Si145–N148–H111": 98, "N148–Si145–N103": 119}, "imaginary_wavenumber_per_cm": 440, "stiff_vibrations_per_cm": [1534, 1614, 1663, 1747, 3229, 3465, 3468], "bonded_neighbours_Å": {"N103": "H105 1.02, Si145 1.77, Al87 1.81", "N109": "H104 1.02, H110 1.03, H111 1.20, Al89 1.91", "H111": "N109 1.20", "Si145": "H146 1.59, N166 1.76, N103 1.77, N148 1.87, N157 1.87", "N148": "C147 1.46, C149 1.47, Si145 1.87"}, "bader_charges_e": {"N103": -1.91, "N109": -1.46, "H111": 0.49, "Si145": 3.14, "N148": -1.39}, "gap_eV": {"r²SCAN+rVV10": 2.72, "HSE06-D3(BJ)": 3.41}, "dipole_e_Å": -0.39, "other_bonds_since_the_reactants": "H104–N109 formed, and N103–H104 parted"}, {"state": "the path's end", "is": "a minimum", "energy_eV": -0.76, "lengths_Å": {"H111–N148": 1.01, "Si145–N103": 1.7, "N109–H111": 4.83, "Si145–N148": 4.47}, "stiff_vibrations_per_cm": [1477, 1570, 2088, 3377, 3482, 3483, 3568], "bonded_neighbours_Å": {"N103": "H105 1.02, Si145 1.70, Al87 1.83", "N109": "H104 1.01, H110 1.01, Al89 1.81", "H111": "N148 1.01", "Si145": "H146 1.50, N103 1.70, N157 1.72, N166 1.73", "N148": "H111 1.01, C147 1.45, C149 1.45"}, "bader_charges_e": {"N103": -2.01, "N109": -1.59, "H111": 0.36, "Si145": 3.13, "N148": -1.05}, "gap_eV": {"r²SCAN+rVV10": 3.84, "HSE06-D3(BJ)": 4.59}, "dipole_e_Å": 0.04, "other_bonds_since_the_reactants": "H104–N109 formed, and N103–H104 parted"}, {"state": "the surface after the step", "is": "a minimum", "lengths_Å": {"Si145–N103": 1.7}, "stiff_vibrations_per_cm": [1571, 2090, 3374, 3485, 3566], "bonded_neighbours_Å": {"N103": "H105 1.02, Si145 1.70, Al87 1.83", "N109": "H104 1.01, H110 1.01, Al89 1.81", "Si145": "H146 1.50, N103 1.70, N157 1.72, N166 1.73"}, "bader_charges_e": {"N103": -2.01, "N109": -1.59, "Si145": 3.12}, "gap_eV": {"r²SCAN+rVV10": 3.83, "HSE06-D3(BJ)": 4.57}, "band_edges_from_the_vacuum_eV": {"r²SCAN+rVV10": {"highest_filled": -4.84, "lowest_empty": -1.01}, "HSE06-D3(BJ)": {"highest_filled": -5.48, "lowest_empty": -0.9}}, "dipole_e_Å": 0.04, "other_bonds_since_the_reactants": "H104–N109 formed, and N103–H104 parted"}, {"state": "the leaving gas", "is": "a molecule of C₂H₇N", "lengths_Å": {"H111–N148": 1.01}, "stiff_vibrations_per_cm": [1477, 3516], "bonded_neighbours_Å": {"H111": "N148 1.01", "N148": "H111 1.01, C147 1.45, C149 1.45"}, "bader_charges_e": {"H111": 0.34, "N148": -1.03}, "homo_lumo_gap_eV": {"r²SCAN+rVV10": 5.15, "HSE06-D3(BJ)": 5.61}}]}, "structures": {"about": "Positions in Å of the reacting groups and the atoms that hold them, with the vacuum along +z. The slab is periodic in its plane, so two bonded atoms may be printed a cell apart. The minima and saddles are r²SCAN+rVV10's.", "the path's start": "Al87 0.61 8.73 17.53; Al89 3.35 10.22 17.54; N103 0.88 8.12 19.21; H104 1.61 8.41 19.83; H105 0.20 7.54 19.68; N109 3.67 9.69 19.25; H110 4.61 9.77 19.62; H111 3.03 9.90 20.01; Si145 1.07 10.20 22.12; H146 1.01 10.73 20.73; C147 1.88 12.80 22.58; N148 1.90 11.42 23.00; C149 2.36 11.24 24.36; H150 1.19 13.41 23.18; H151 1.59 12.88 21.53; H152 2.88 13.25 22.68; H153 2.38 10.19 24.63; H154 1.73 11.77 25.08; H155 3.38 11.63 24.48; C156 3.43 8.73 22.51; N157 1.98 8.76 22.39; C158 1.40 7.43 22.40; H159 3.84 9.74 22.48; H160 3.88 8.15 21.69; H161 3.73 8.26 23.46; H162 1.81 6.81 21.60; H163 0.32 7.49 22.27; H164 1.61 6.92 23.35; C165 -0.95 9.50 23.86; N166 -0.56 9.86 22.51; C167 -1.67 9.90 21.58; H168 -0.08 9.46 24.51; H169 -1.44 8.52 23.89; H170 -1.66 10.24 24.28; H171 -2.37 10.72 21.81; H172 -1.31 10.04 20.56; H173 -2.25 8.97 21.61", "saddle 1": "Al87 0.60 8.76 17.56; Al89 3.34 10.24 17.47; N103 1.05 8.44 19.33; H104 2.33 9.03 19.36; H105 1.21 7.45 19.50; N109 3.35 9.73 19.29; H110 4.15 9.23 19.68; H111 3.13 10.45 19.97; Si145 0.54 9.09 21.00; H146 0.00 10.35 20.18; C147 1.73 11.60 21.56; N148 1.58 10.21 21.91; C149 1.99 10.01 23.29; H150 1.13 12.28 22.20; H151 1.41 11.79 20.53; H152 2.78 11.93 21.66; H153 1.81 8.99 23.60; H154 1.44 10.68 23.96; H155 3.06 10.24 23.43; C156 2.74 7.44 21.69; N157 1.31 7.60 21.79; C158 0.70 6.30 21.61; H159 3.26 8.39 21.84; H160 3.07 7.02 20.71; H161 3.11 6.73 22.45; H162 0.88 5.86 20.60; H163 -0.38 6.34 21.74; H164 1.11 5.58 22.33; C165 -1.33 8.34 22.97; N166 -1.09 8.71 21.58; C167 -2.23 9.42 21.06; H168 -0.44 7.88 23.40; H169 -2.16 7.63 23.05; H170 -1.60 9.22 23.58; H171 -2.46 10.34 21.61; H172 -2.05 9.70 20.02; H173 -3.13 8.79 21.08", "saddle 2": "Al87 0.59 8.75 17.56; Al89 3.33 10.22 17.51; N103 0.79 8.31 19.30; H104 3.45 8.72 19.42; H105 0.88 7.31 19.47; N109 3.63 9.72 19.33; H110 4.63 9.89 19.57; H111 2.97 10.03 20.28; Si145 0.69 9.12 20.87; H146 0.11 10.38 20.08; C147 1.86 11.69 21.16; N148 2.07 10.27 21.40; C149 2.69 10.13 22.73; H150 1.12 12.12 21.85; H151 1.51 11.87 20.15; H152 2.81 12.24 21.30; H153 2.62 9.11 23.08; H154 2.16 10.77 23.45; H155 3.74 10.45 22.70; C156 2.82 7.29 21.41; N157 1.48 7.67 21.75; C158 0.69 6.46 21.82; H159 3.52 8.13 21.48; H160 2.93 6.86 20.39; H161 3.20 6.51 22.09; H162 0.70 5.87 20.87; H163 -0.35 6.67 22.04; H164 1.08 5.78 22.59; C165 -0.80 8.85 23.28; N166 -0.77 9.07 21.85; C167 -2.00 9.63 21.37; H168 0.16 8.46 23.62; H169 -1.59 8.15 23.57; H170 -1.00 9.79 23.82; H171 -2.22 10.63 21.80; H172 -1.97 9.74 20.29; H173 -2.86 8.98 21.61", "the path's end": "Al87 0.59 8.76 17.53; Al89 3.36 10.21 17.55; N103 0.66 8.24 19.28; H104 3.18 9.36 19.97; H105 0.12 7.38 19.39; N109 3.80 9.63 19.21; H110 4.71 9.84 19.58; H111 1.10 12.86 21.58; Si145 0.74 9.07 20.76; H146 0.93 10.53 20.45; C147 1.10 14.42 22.87; N148 0.46 13.28 22.25; C149 0.05 12.29 23.23; H150 0.37 14.95 23.49; H151 1.45 15.12 22.10; H152 1.96 14.16 23.51; H153 -0.29 11.38 22.72; H154 -0.79 12.68 23.81; H155 0.84 12.00 23.94; C156 2.68 9.40 22.71; N157 2.11 8.58 21.68; C158 2.73 7.28 21.56; H159 2.23 10.40 22.70; H160 3.76 9.53 22.57; H161 2.53 8.98 23.72; H162 3.81 7.37 21.36; H163 2.29 6.72 20.74; H164 2.62 6.68 22.48; C165 -0.73 8.37 23.06; N166 -0.69 8.89 21.71; C167 -1.92 9.52 21.29; H168 0.22 7.92 23.32; H169 -1.52 7.61 23.17; H170 -0.95 9.17 23.79; H171 -2.20 10.36 21.93; H172 -1.82 9.91 20.27; H173 -2.77 8.81 21.29"}, "notes_on_the_results": {"doubts": ["By intermediate 1, N103–H104 parted too. The equation doesn't show that, and the energies include it."]}, "run_times": ["search for the step's paths with the learned potential PET-MAD and D3(BJ) (173 atoms): 12,949 s on 16 vCPUs (AMD EPYC).", "first guesses at the step's saddles with the learned potential PET-MAD and D3(BJ) (173 atoms): 969 s on 16 vCPUs (AMD EPYC).", "searches for saddles and their ends with a learned potential, and not DFT, 3 runs (173 atoms): 46 to 348 s each on one shared H100.", "turning groups about their bonds, with no energies: 6 s on 4 vCPUs (AMD EPYC).", "relaxations with a learned potential, and not DFT, 2 runs (163 to 173 atoms): 29 to 49 s each on one shared H100.", "checks of the proposed structures with the learned potential PET-MAD and D3(BJ), 2 runs (173 atoms): 80 to 3,926 s each on 8 vCPUs (AMD EPYC, Intel Xeon).", "r²SCAN+rVV10 relaxation in our DFT code, with the learned potential PET-MAD choosing the steps, 12 runs (144 to 173 atoms): 47 to 132 s each on 16 vCPUs (AMD EPYC, Intel Xeon).", "r²SCAN+rVV10 single point in our DFT code, with a search for lower electronic states, 22 runs (144 to 173 atoms): 41 to 156 s each on 16 vCPUs (AMD EPYC, AMD EPYC 9755, Intel Xeon).", "r²SCAN+rVV10 relaxation of a molecule in our DFT code, with the learned potential PET-MAD choosing the steps, 4 runs (10 to 29 atoms): 27 to 60 s each on 8 vCPUs (AMD EPYC, Intel Xeon).", "r²SCAN+rVV10 single point of a molecule in our DFT code, with a search for lower electronic states, 4 runs (10 to 29 atoms): 24 to 112 s each on 8 vCPUs (AMD EPYC, Intel Xeon).", "r²SCAN+rVV10 search for saddles and their ends in our DFT code, with the learned potential PET-MAD choosing the steps, 3 runs (173 atoms): 898 to 1,787 s each on 16 vCPUs (AMD EPYC, Intel Xeon).", "search for the lowest product with the learned potential PET-MAD and D3(BJ) (173 atoms): 1,257 s on 16 vCPUs (AMD EPYC).", "rev-vdW-DF2 single point in our DFT code, with a search for lower electronic states, 2 runs (144 to 163 atoms): 39 to 123 s each on 16 vCPUs (AMD EPYC, Intel Xeon).", "RPBE single point in our DFT code, with a search for lower electronic states, 2 runs (144 to 163 atoms): 25 to 32 s each on 16 vCPUs (AMD EPYC).", "HSE06-D3(BJ) single point in our DFT code, with a search for lower electronic states (163 atoms): 169 s on 16 vCPUs (Intel Xeon 6975P-C).", "ωB97M-V single point in our DFT code, with a search for lower electronic states (163 atoms): 411 s on 16 vCPUs (AMD EPYC).", "rev-vdW-DF2 single point of a molecule in our DFT code, with a search for lower electronic states, 3 runs (10 to 29 atoms): 24 to 628 s each on 8 vCPUs (AMD EPYC, Intel Xeon).", "RPBE single point of a molecule in our DFT code, with a search for lower electronic states, 3 runs (10 to 29 atoms): 21 to 25 s each on 8 vCPUs (AMD EPYC, Intel Xeon).", "HSE06-D3(BJ) single point of a molecule in our DFT code, with a search for lower electronic states (29 atoms): 10 s on one H200.", "ωB97M-V single point of a molecule in our DFT code, with a search for lower electronic states (29 atoms): 14 s on one H200.", "HSE06-D3(BJ) single point of a molecule in our DFT code, with a search for lower electronic states, 2 runs (10 atoms): 24 to 55 s each on 8 vCPUs (AMD EPYC, Intel Xeon).", "ωB97M-V single point of a molecule in our DFT code, with a search for lower electronic states, 2 runs (10 atoms): 56 to 703 s each on 8 vCPUs (AMD EPYC, Intel Xeon).", "HSE06-D3(BJ) single point in our DFT code, with a search for lower electronic states (144 atoms): 16 s on one H200.", "ωB97M-V single point in our DFT code, with a search for lower electronic states (144 atoms): 25 s on one H200.", "rev-vdW-DF2 single points on 5 structures in our DFT code, with a search for lower electronic states, 2 runs (173 atoms): 193 to 251 s each on 16 vCPUs (AMD EPYC, Intel Xeon).", "RPBE single points on 5 structures in our DFT code, with a search for lower electronic states, 2 runs (173 atoms): 241 to 248 s each on 16 vCPUs (Intel Xeon).", "HSE06-D3(BJ) single points on 5 structures in our DFT code, with a search for lower electronic states (173 atoms): 1,404 s on 16 vCPUs (Intel Xeon).", "ωB97M-V single points on 5 structures in our DFT code, with a search for lower electronic states (173 atoms): 2,458 s on 16 vCPUs (AMD EPYC).", "r²SCAN+rVV10 force constants by finite differences in our DFT code, 10 runs (144 to 173 atoms): 328 to 1,721 s each on 16 vCPUs (AMD EPYC, AMD EPYC 9755, Intel Xeon).", "r²SCAN+rVV10 force constants by finite differences in our DFT code, 3 runs (10 to 29 atoms): 82 to 909 s each on 8 vCPUs (AMD EPYC, Intel Xeon).", "HSE06-D3(BJ) single points on 5 structures in our DFT code, with a search for lower electronic states (173 atoms): 62 s on one H100.", "ωB97M-V single points on 5 structures in our DFT code, with a search for lower electronic states (173 atoms): 128 s on one H100."]}